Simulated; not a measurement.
{"formula": "UOs2Si2", "space_group": "I4/mmm", "property": "orbital make-up of the electronic states", "method": {"name": "r²SCAN, with Löwdin's projections of the states", "program": "our DFT code", "known_error": "In our tests on 61 crystals, our DFT code and VASP agreed within 0.05 eV on a centre and 1 point on a share nine times in ten, but another choice of orbitals often changes a share by 10 to 60% of itself, and typically moves a centre by 0.1 eV, or by 0.3 for an early metal's d and 0.7 for a metal's p."}, "notes": ["Our DFT code projects the states on free atoms' orbitals, made orthogonal by Löwdin's method, and our own script averages over energy, so counts and shares are approximate.", "A shell's centre is the mean energy of the middle 80% of its filled states, over all its element's atoms, and its marks are the means around their 10% and 90% points. Its count includes its share of the bonds, so a formally empty shell has one too.", "Energies are from the Fermi level, and states are counted down to −12 eV, or −17 for U 6d and Si 3p. A shell may have gaps between its marks, so its centre is a mean and needn't be a level. Weight in a distant band can pull a mark far out, and the centre too.", "In reality the 5f states of U are much changed by spin–orbit coupling and by correlation, which are left out, so their figures are only a rough guide.", "Densities of states are of both spins, and are converged to about 5%, except beside narrow peaks and in dips. Those at the Fermi level are averaged over about 0.1 eV, so beside a steep edge they take in its tail.", "The rest of the states lies in shells that aren't named, such as most elements' outer s, or in no orbital, as between the atoms. Most metals' empty p shells aren't projected on, so their neighbours' counts and shares take in part of that weight.", "The d shell of U is wide enough to take in part of the neighbours' states, so its weight in the filled states and at the Fermi level can be too high.", "These states are calculated without spin–orbit coupling, which would split Os 5d.", "The remaining notes are on the crystal's structure and ground state.", "A partly filled 5f shell has several states in r²SCAN, and a calculation can end in one that is up to 0.1 eV per atom above the lowest, with another gap and another ranking of the magnetic orders. In our tests, r²SCAN's volumes for metals with moments on uranium ran from 4% too small to 7% too large.", "DFT can miss strong correlation in the 5f bands of uranium, so the real states at the Fermi level may be quite different.", "r²SCAN can give a metal moments that are too large, or that the real one lacks, and can choose the wrong order."], "caution": "The crystal's structure or ground state is in some doubt; see the notes after the results.", "structure": {"cell": {"a": 4.176, "c": 9.56}, "sites": [["U", "2a", 0, 0, 0], ["Os", "4d", 0, 0.5, 0.25], ["Si", "4e", 0, 0, 0.3721]], "relaxed_in": "r²SCAN", "starting_structure": "a calculated one from the Materials Project"}, "values": {"filled_shells": {"U 6d": {"electrons_per_atom": 2.8, "centre_eV": -3.33, "lower_mark_eV": -8.6, "upper_mark_eV": -0.6}, "U 5f": {"electrons_per_atom": 2.9, "centre_eV": -0.93, "lower_mark_eV": -2.8, "upper_mark_eV": -0.2}, "Os 5d": {"electrons_per_atom": 7.1, "centre_eV": -2.95, "lower_mark_eV": -5.8, "upper_mark_eV": -1.0}, "Si 3p": {"electrons_per_atom": 2.7, "centre_eV": -4.14, "lower_mark_eV": -6.9, "upper_mark_eV": -1.4}}, "states_at_the_fermi_level_per_eV_per_atom": 0.61, "mean_states_per_eV_per_atom_in_ranges_from_the_fermi_level": {"−1.5 to 0 eV": 0.89, "−0.3 to 0 eV": 0.64, "0 to 0.3 eV": 0.54, "0 to 1.5 eV": 0.81}, "shares_at_the_fermi_level_percent": {"U 5f": 38, "Os 5d": 38, "U 6d": 11, "Si 3p": 7, "the rest": 6}, "states_at_the_fermi_level_per_eV_per_atom_of_its_element": {"U 6d": 0.34, "U 5f": 1.17, "Os 5d": 0.57, "Si 3p": 0.11}}, "ground_state": {"method": "r²SCAN", "program": "our DFT code", "energy_above_hull_meV_per_atom": 0, "magnetic_order": "antiferromagnetic"}, "notes_on_the_results": {"notes": ["Within 1.5 eV of the Fermi level the density of states, per eV and atom and averaged over about 0.1 eV, is highest (2.57) at +1.15 eV. It stays above half of that from +0.98 to +1.28 eV. Within 1.5 eV of the Fermi level it is lowest (0.31) at +0.50 eV.", "The remaining notes are on the crystal's structure and ground state.", "The ground state's moments on uranium are the spins alone, without the orbital moments that spin–orbit coupling brings. The real moments on uranium, and their order, may be quite different, and in many such metals they vanish.", "In its magnetic order, a distortion strains the crystal by up to 0.2%, which is averaged out in the structure that is given."]}, "run_times": {"this_property": ["Our DFT code, r²SCAN single point with density of states (10 atoms, 294 k-points, 1,859-point k-mesh for the density of states, spin-polarised): 57 s on 16 vCPUs (AMD EPYC)."]}}